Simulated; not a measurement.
{"formula": "LaCrSe3", "space_group": "Pnma", "property": "surface energy and band edges", "of": {"face": "(1 0 1)", "termination": "Se, with La at 0.71 Å beneath it as cut"}, "method": {"name": "r²SCAN on a slab, with HSE06 for the band edges that are marked so", "program": "dft", "known_error": "Magnets with a gap are untested, and on ten faces of other crystals ionisation energies were on average 0.8 eV too low in r²SCAN and 0.4 eV off in HSE06, and up to 1.7 and 1.1 too low."}, "notes": ["Those differ slightly, which adds to the error of any difference between the runs, and can by itself fail a check.", "The slab was started in the crystal's magnetic order, and no other was tried at the face.", "The moments are sizes, for each element's outermost atoms, however deep those lie. Each is within a sphere whose radius is about 0.4 of its atom's shortest bond, so a change in that bond at the face changes the value by that alone.", "The cut isn't flat, but goes round some atoms.", "The cut breaks 18.6 La–Se (3.10 to 3.39 Å) bonds per nm², for the two new faces together.", "The slab's atoms weren't shaken in DFT, so any distortion that orders the orbitals at the face may have been missed. In our tests with a U on six faces whose ions have a choice of orbitals, shaking lowered two surface energies, by 12 and 23%.", "The slab is bare and stoichiometric. A learned potential (PET-OMat) chose its cut and starting positions, from which r²SCAN relaxed it, with its middle held. A reconstruction may have been missed.", "The remaining notes are on the crystal's structure and ground state.", "r²SCAN can choose the wrong magnetic order, or give one to a crystal that really has none."], "caution": "Some of these results are doubtful; see the notes after them.", "values": {"surface_energy_J_per_m2": 0.65, "ionisation_energy_eV": 5.07, "electron_affinity_eV": 4.73, "ionisation_energy_hse06_eV": 5.26, "electron_affinity_hse06_eV": 4.66, "gap_at_face_eV": 0.34, "tensile_surface_stress_averaged_over_directions_N_per_m": 1.0, "outer_atoms_move_out_from_slab_middle_A": {"Se": 0.0}, "moment_within_spheres_of_topmost_atoms_μB": {"Cr": 3.0}, "their_moment_within_spheres_in_the_crystal_μB": {"Cr": 2.94}}, "structure": {"cell": {"a": 8.256, "b": 3.997, "c": 13.824}, "sites": [["La", "4c", 0.091, 0.25, 0.1717], ["Cr", "4c", 0.3394, 0.25, 0.9482], ["Se", "4c", 0.1931, 0.25, 0.788], ["Se", "4c", 0.3396, 0.25, 0.5054], ["Se", "4c", 0.487, 0.25, 0.1066]], "relaxed_in": "r²SCAN", "starting_structure": "a calculated one from the Materials Project", "slab": {"atoms": 80, "thickness_A": 28.4, "surface_cell": {"a": 4.0, "b": 16.1, "gamma": 90.0}}}, "ground_state": {"method": "r²SCAN", "program": "dft", "energy_above_hull_meV_per_atom": 0, "magnetic_order": "antiferromagnetic"}, "notes_on_the_results": {"notes": ["The surface stress isn't converged with thickness: a thinner slab gives 0.7 N/m.", "The remaining notes are on the crystal's structure and ground state.", "Without a U, the gap in r²SCAN of a compound with moments on an open d shell can be several times too narrow."]}, "run_times": {"this_property": ["The learned potential PET-OMat, first guess at the structure, which DFT may not use (40 atoms): 9 s on 4 vCPUs (AMD EPYC).", "The learned potential PET-OMat, screening and relaxations of candidate slabs, 4 runs: from 61 s (at most 96 atoms, 1 face) to 5.9 min (at most 96 atoms, 5 faces) on 16 vCPUs, summing to 12 min.", "r²SCAN relaxation in a fixed cell, 6 runs (spin-polarised, cell with vacuum): from 74 s (40 atoms, 12 k-points, 5 steps) to 9.4 min (80 atoms, 12 k-points, 7 steps) on 16 vCPUs (AMD EPYC), summing to 24 min.", "r²SCAN single point, 12 runs (spin-polarised): from 20 s (40 atoms, 5 k-points, cell with vacuum) to 9.1 min (120 atoms, 16 k-points, cell with vacuum) on 16 vCPUs (AMD EPYC), summing to 29 min.", "r²SCAN single point with band energies, 5 runs (spin-polarised): from 22 s (40 atoms, 12 k-points, bands at 1 k-point) to 12 min (120 atoms, 16 k-points, bands at 15 k-points, cell with vacuum) on 16 vCPUs (AMD EPYC), summing to 32 min.", "HSE06 single point with band energies (40 atoms, 5 k-points, bands at 2 k-points, spin-polarised): 62 s on 32 vCPUs (AMD EPYC).", "PBEsol+U single point, 6 runs (40 atoms, 4 k-points, spin-polarised): 23 to 95 s each on 4 vCPUs, summing to 3.8 min.", "PBEsol+U search for the lowest filling of the orbitals (40 atoms, 4 k-points, spin-polarised, light settings): 3.0 min on 4 vCPUs (Intel Xeon 6975P-C).", "HSE06 single point with band energies (40 atoms, 5 k-points, bands at 2 k-points, spin-polarised): 14 min on 32 vCPUs (AMD EPYC).", "HSE06 single point, 2 runs (40 atoms, 5 k-points, spin-polarised, cell with vacuum): 4.2 to 5.1 min each on 16 vCPUs (AMD EPYC).", "HSE06 single point (80 atoms, 5 k-points, spin-polarised, cell with vacuum): 13 min on 32 vCPUs (Intel Xeon).", "Together these used 44 vCPU-hours.", "These runs were for 3 cuts of its faces together."]}}